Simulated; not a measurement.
{"formula": "ZnGa2Te4", "space_group": "I-4", "property": "orbital make-up of the electronic states", "method": {"name": "r²SCAN+rVV10, with Löwdin's projections of the states", "program": "our DFT code", "known_error": "In our tests on 61 crystals, our DFT code and VASP agreed within 0.05 eV on a centre and 1 point on a share nine times in ten, but another choice of orbitals often changes a share by 10 to 60% of itself, and typically moves a centre by 0.1 eV, or by 0.3 for an early metal's d and 0.7 for a metal's p."}, "notes": ["Our DFT code projects the states on free atoms' orbitals, made orthogonal by Löwdin's method, and our own script averages over energy, so counts and shares are approximate.", "A shell's centre is the mean energy of the middle 80% of its filled states, over all its element's atoms, and its marks are the means around their 10% and 90% points. Its count includes its share of the bonds, so a formally empty shell has one too.", "In our tests against measurement (in arXiv:1505.05245 and arXiv:2007.11150), r²SCAN put the d states of Zn and Cd 1.6 to 3.2 eV too high.", "Energies are from the valence-band top, and states are counted down to −17 eV. A shell may have gaps between its marks, so its centre is a mean and needn't be a level. Weight in a distant band can pull a mark far out, and the centre too.", "The shares of the highest filled and the lowest empty state are means over any states that are degenerate with them. Those within 0.3 eV can differ, since a flatter band nearby can outweigh that state.", "The rest of the states lies in shells that aren't named, such as most elements' outer s, or in no orbital, as between the atoms. Most metals' empty p shells aren't projected on, so their neighbours' counts and shares take in part of that weight.", "These states are calculated without spin–orbit coupling, which would split Te 5p.", "The remaining notes are on the crystal's structure and ground state.", "The gap in r²SCAN+rVV10 is typically 20 to 30% too narrow, by our tests.", "With spin–orbit coupling a gap in r²SCAN+rVV10 is usually too narrow, so it needn't be nearer the real one than the gap without."], "caution": "The crystal's structure or ground state is in some doubt; see the notes after the results.", "structure": {"cell": {"a": 5.968, "c": 11.82}, "sites": [["Zn", "2a", 0, 0, 0], ["Ga", "2b", 0, 0, 0.5], ["Ga", "2c", 0, 0.5, 0.25], ["Te", "8g", 0.2326, 0.2647, 0.6335]], "relaxed_in": "r²SCAN+rVV10", "starting_structure": "a calculated one from the Materials Project"}, "values": {"filled_shells": {"Zn 3d": {"electrons_per_atom": 10.0, "centre_eV": -6.98, "lower_mark_eV": -7.1, "upper_mark_eV": -6.8}, "Ga 4s": {"electrons_per_atom": 1.2, "centre_eV": -7.06, "lower_mark_eV": -11.8, "upper_mark_eV": -4.2}, "Ga 4p": {"electrons_per_atom": 1.9, "centre_eV": null, "lower_mark_eV": null, "upper_mark_eV": -1.5}, "Te 5s": {"electrons_per_atom": 1.7, "centre_eV": -10.97, "lower_mark_eV": -12.0, "upper_mark_eV": -6.4}, "Te 5p": {"electrons_per_atom": 4.4, "centre_eV": -2.44, "lower_mark_eV": -5.5, "upper_mark_eV": -0.7}}, "shares_within_0.3_eV_of_the_valence_band_top_percent": {"Te 5p": 91, "Ga 4p": 3, "Te 5s": 2, "Zn 3d": 1, "the rest": 3}, "shares_within_0.3_eV_of_the_conduction_band_bottom_percent": {"Te 5p": 44, "Ga 4s": 32, "Ga 4p": 6, "Te 5s": 2, "the rest": 15}, "shares_of_the_highest_filled_state_percent": {"Te 5p": 93, "Ga 4p": 2, "Te 5s": 1, "Zn 3d": 1, "the rest": 2}, "shares_of_the_lowest_empty_state_percent": {"Te 5p": 46, "Ga 4s": 32, "Ga 4p": 2, "the rest": 19}}, "ground_state": {"method": "r²SCAN+rVV10", "program": "our DFT code", "energy_above_hull_meV_per_atom": 0, "magnetic_order": "none"}, "notes_on_the_results": {"notes": ["Part of Ga 4p lies far down, among the s bands, which pull its lower mark down to −11.3 eV, and can pull its centre too, which comes out at −4.75 eV, so neither is given as a value.", "The remaining notes are on the crystal's structure and ground state.", "Only estimates put some other structures of this formula higher, so one may still be lower. They rest partly on a stored DFT result in our DFT code's r²SCAN, shifted by a fit to the scale of our DFT code's r²SCAN+rVV10, and partly on a structure that a learned potential relaxed, and DFT didn't."]}, "run_times": {"this_property": ["Our DFT code, r²SCAN+rVV10 single point with density of states (7 atoms, 5×5×5 k-mesh, 11×11×11 k-mesh for the density of states): 30 s on 16 vCPUs (Intel Xeon)."]}}